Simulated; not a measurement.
{"formula": "MgRh2Se4", "space_group": "Fd-3m", "property": "electronic permittivity and Born charges", "method": {"name": "HSE06 perturbation theory, with the ions held, on the structure from r²SCAN", "program": "dft", "known_error": "In our tests of HSE06 on 19 crystals without moments, the electronic permittivity was typically 2% from the measured one, and at worst 35% too low."}, "notes": ["The indices and the reflectance, at normal incidence, hold well below the gap and above the vibrations, and the polarisability is by Clausius and Mossotti's relation.", "Tensors have x along a and y in the plane of a and b, and a Born tensor is that of the atom at its site's listed position, with a row for each direction of the field.", "The structure's stability wasn't tested in HSE06."], "caution": "Some of these results are doubtful; see the notes after them.", "values": {"electronic_permittivity": 10.5, "refractive_index": 3.24, "principal_refractive_indices": [3.236, 3.236, 3.236], "birefringence": 0.0, "reflectance_below_the_gap": 0.279, "electronic_polarisability_Å3_per_formula_unit": 27.1, "electronic_permittivity_tensor": [[10.5, 0, 0], [0, 10.5, 0], [0, 0, 10.5]], "born_charges_e": [{"site": "Mg", "mean": 1.89}, {"site": "Rh", "mean": 0.88, "tensor": [[0.88, 0.76, 0.76], [0.76, 0.88, 0.76], [0.76, 0.76, 0.88]]}, {"site": "Se", "mean": -0.91, "tensor": [[-0.91, 0.11, 0.11], [0.11, -0.91, 0.11], [0.11, 0.11, -0.91]]}]}, "structure": {"origin_choice": 2, "cell": {"a": 10.62}, "sites": [["Mg", "8a", 0.125, 0.125, 0.125], ["Rh", "16d", 0.5, 0.5, 0.5], ["Se", "32e", 0.2653, 0.2653, 0.2653]], "relaxed_in": "r²SCAN", "starting_structure": "a calculated one from the Alexandria database"}, "ground_state": {"method": "r²SCAN", "program": "dft", "energy_above_hull_meV_per_atom": 32, "magnetic_order": "none"}, "notes_on_the_results": {"notes": ["Where the gap without exact exchange is narrow or closed, as it is here, HSE06's electronic permittivity can be far off.", "The remaining notes are on the crystal's structure and ground state.", "At its size, the gap in r²SCAN is typically 20 to 40% too narrow, by our tests, and can be under half the real one."]}, "run_times": {"this_property": ["HSE06 single point (14 atoms, 3×3×3 k-mesh): 15 s on 16 vCPUs (AMD EPYC).", "HSE06 DFPT permittivity and Born charges with their ground state (14 atoms, 3×3×3 k-mesh, 6×6×6 k-mesh for the field's response in a reduced basis, 2×2×2 k-mesh for the exact exchange in that response): 16 min on 32 vCPUs (AMD EPYC).", "Together these used 8.5 vCPU-hours."]}}